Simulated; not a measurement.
{"formula": "Co3Sn2S2", "space_group": "R-3m", "property": "relaxed structure and ground state", "method": {"name": "BEEF-vdW", "program": "VASP 6.6.1", "in_general": "The crystal is relaxed with density functional theory in VASP, a plane-wave PAW code, using BEEF-vdW, a nonlocal van der Waals functional that was trained on molecules, solids and surfaces, with spin. DFT starts from a learned potential's guess (PET-MAD or PET-OMat) where that lies near the starting structure, and from the starting structure too where the guess goes far. A few collinear magnetic orders are tried wherever a moment survives, and the relaxation keeps the starting symmetry unless such an order lowers it. All this is at 0 K, for perfectly ordered crystals, without zero-point energy, spin–orbit coupling or a Hubbard U. VASP gives the energies, forces and stresses, and our own optimiser moves the atoms and the cell, with the stress corrected for the finite cutoff.", "caveats": ["The ground state's runs didn't search the filling of the open d or f shell, so a state of lower energy, perhaps with a gap, may have been missed."]}, "values": {"volume_Å3_per_atom": 16.07, "density_g_per_cm3": 7.06, "formation_energy_eV_per_atom": -0.287, "band_gap_eV": 0.0, "magnetic_order": "ferromagnetic", "net_spin_moment_μB_per_formula_unit": 1.0, "largest_atomic_spin_moment_μB": 0.38}, "structure": {"cell": {"a": 5.422, "c": 13.253}, "sites": [["Co", "9d", 0.5, 0, 0.5], ["Sn", "3a", 0, 0, 0], ["Sn", "3b", 0, 0, 0.5], ["S", "6c", 0, 0, 0.2803]], "relaxed_in": "BEEF-vdW", "starting_structure": "a measured one from the Crystallography Open Database", "before_relaxation": {"space_group": "R-3m", "cell": {"a": 5.357, "c": 13.127}, "sites": [["Co", "9d", 0.5, 0, 0.5], ["Sn", "3a", 0, 0, 0], ["Sn", "3b", 0, 0, 0.5], ["S", "6c", 0, 0, 0.283]]}}, "measured": ["Measured at an unlisted temperature: a = 5.357 Å and c = 13.127 Å (Solid State Sciences 11, 513, 2009; COD 1528948). The relaxed volume is 3.4% larger. In the measured cell, the relaxed fractional coordinates put every atom within 0.04 Å of its measured place."], "notes_on_the_results": {"notes": ["Relaxed Co₃Sn₂S₂: space group R-3m, 7 atoms in the primitive cell, 16.07 Å³ per atom, 7.06 g/cm³", "Neighbours: Co has 2 S at 2.17 Å (180° apart), 4 Sn at 2.71 Å and 4 Co at 2.71 Å. Sn1 has 6 Co at 2.71 Å and 6 S at 3.21 Å [2 more S at 3.71 Å]. Sn2 has 6 Co at 2.71 Å and 2 S at 2.91 Å [6 more S at 3.47 Å]. S has 3 Co at 2.17 Å and 4 Sn (1 at 2.91 and 3 at 3.21 Å). The shortest Sn–Sn distance is 3.83 Å.", "Formation energy: −0.287 eV per atom, from ferromagnetic hcp Co (space group P6_3/mmc), grey Sn (space group Fd-3m) and orthorhombic S₈ (space group Fddd).", "Magnetism: ferromagnetic, with a net moment of 1.00 μB per formula unit (μ₀M = 0.104 T). The moments within atomic spheres, whose radii are about 0.4 of each atom's shortest bond and so grow with it, are Co 0.38 μB.", "This is the lowest state found from eight collinear starts. On the structure relaxed from parallel spins, rougher runs with fewer k-points give the states these energies in meV per Co, by the share of Co–Co pairs that are opposed: parallel, 0; half at 4.69 Å, +11.8; half at 4.69 Å (0.4 μB on only 2/3 of the Co), +18.1; 3/4 at 4.69 Å (0.4 μB on only 2/3 of the Co), +19.6. With each relaxed and with the full k-points, the best other state lies 11.6 meV per Co higher. The list leaves out the state without moments, which lies at +25.", "Band gap (BEEF-vdW): none, so it is a metal. The density of states at the Fermi level, averaged over about 0.1 eV, is 0.32 per eV per atom. Its spin polarisation is 99%, in favour of the majority spin. It is a half-metal: the minority spin has a gap of 0.38 eV, with the Fermi level 0.22 eV above the gap's lower edge."]}, "run_times": {"this_calculation": ["VASP, BEEF-vdW single point, 12 runs: from 41 s (7 atoms, 50 k-points, spin-polarised, light settings) to 9.0 min (14 atoms, 242 k-points, spin-polarised) on 16 vCPUs, summing to 45 min.", "VASP, BEEF-vdW single point (28 atoms, 64 k-points, spin-polarised, light settings): 15 min on 32 vCPUs (AMD EPYC).", "The learned potential PET-OMat, finite-difference Hessian to precondition DFT's relaxation, 2 runs: 11 s (14 atoms) and 12 s (7 atoms) on 4 vCPUs (AMD EPYC).", "VASP, BEEF-vdW relaxation, 2 runs (spin-polarised, 3 steps): 5.9 min (7 atoms, 6×6×6 k-mesh) and 9.4 min (14 atoms, 108 k-points) on 16 vCPUs.", "VASP, BEEF-vdW single point with band energies (7 atoms, 484 k-points, bands at 183 k-points, spin-polarised): 8.6 min on 16 vCPUs (AMD EPYC).", "Together these used 26 vCPU-hours."]}}